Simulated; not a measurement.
{"formula": "K2SnI2Br2", "space_group": "C2/m", "property": "effective masses", "method": {"name": "r²SCAN+rVV10 without spin–orbit coupling or phonons, as the bare bands' conductivity masses, averaged over each edge's carriers at 300 K", "program": "The DFT code and BoltzTraP2 26.3.1", "known_error": "In our tests against HSE06 with spin–orbit coupling, r²SCAN's mean masses were 8% off for the electrons of 12 semiconductors and 13% off for the holes of nine, which were mostly too light."}, "notes": ["A carrier's mass is the harmonic mean over directions.", "The distance to the next band is the least at one k-point, among the states within 0.1 eV of the edge.", "Spin–orbit coupling on its heavy atoms can change the masses markedly.", "Coordinates of k are in the reciprocal axes of the conventional cell.", "The remaining notes are on the crystal's structure and ground state.", "The gap of a halide in r²SCAN+rVV10 is typically 25 to 35% too narrow, by our tests."], "structure": {"cell": {"a": 16.431, "b": 4.527, "c": 8.382, "beta": 117.94}, "sites": [["K", "4i", 0.1519, 0, 0.5971], ["Sn", "2a", 0, 0, 0], ["I", "4i", 0.4723, 0, 0.2417], ["Br", "4i", 0.1957, 0, 0.2524]], "relaxed_in": "r²SCAN+rVV10", "starting_structure": "a calculated one from the Alexandria database"}, "values": {"electron_mass_mₑ": 0.56, "electron_masses_by_direction_mₑ": {"along b": 0.25, "at 3° from c": 0.93, "at 3° from the normal to the bc plane": 4.5}, "electron_density_of_states_mass_mₑ": 0.9, "effective_density_of_conduction_states_at_300_K_per_cm3": 2.1e+19, "conduction_bottom_at": "zone-boundary point k = (0, 0, 0.5)", "distance_to_the_next_conduction_band_eV": 0.8, "hole_mass_mₑ": 1.0, "hole_masses_by_direction_mₑ": {"at 5° from c": 0.58, "along b": 0.97, "at 5° from the normal to the bc plane": 4.6}, "hole_density_of_states_mass_mₑ": 2.0, "effective_density_of_valence_states_at_300_K_per_cm3": 6.9e+19, "valence_top_at": "near k = (0.94, 0.13, −0.5)", "distance_to_the_next_valence_band_eV": 1.16}, "ground_state": {"method": "r²SCAN+rVV10", "program": "dft", "energy_above_hull_meV_per_atom": 49, "magnetic_order": "none"}, "run_times": {"this_property": ["r²SCAN+rVV10 single point with band energies, 2 runs (7 atoms, 45 k-points): 13 s (bands at 1 k-point) and 23 s (bands at 58 k-points) on 4 vCPUs (Intel Xeon).", "r²SCAN+rVV10 single point with band energies, 5 runs (7 atoms, 45 k-points): from 7 s (bands at 145 k-points) to 29 s (bands at 320 k-points) on 16 vCPUs (Intel Xeon), summing to 78 s.", "BoltzTraP2, band interpolation and Boltzmann transport (7 atoms, 2 bands, 685 irreducible k-points): 20 s on 4 vCPUs (AMD EPYC).", "Together these used 25 vCPU-minutes."]}}